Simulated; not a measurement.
{"formula": "GdPdBi", "space_group": "F-43m", "property": "relaxed structure and ground state", "method": {"name": "optB88-vdW", "program": "VASP 6.6.1", "in_general": "The crystal is relaxed with density functional theory in VASP, a plane-wave PAW code, using optB88-vdW, a nonlocal van der Waals functional, with spin. DFT starts from a learned potential's guess (PET-MAD or PET-OMat) where that lies near the starting structure, and from the starting structure too where the guess goes far. A few collinear magnetic orders are tried wherever a moment survives, and the relaxation keeps the starting symmetry unless such an order lowers it. All this is at 0 K, for perfectly ordered crystals, without zero-point energy, spin–orbit coupling or a Hubbard U. VASP gives the energies, forces and stresses, and our own optimiser moves the atoms and the cell, with the stress corrected for the finite cutoff."}, "caution": "Some of these results are doubtful; see the notes after them.", "values": {"volume_Å3_per_atom": 25.82, "density_g_per_cm3": 10.13, "formation_energy_eV_per_atom": -0.953, "band_gap_eV": 0.0, "magnetic_order": "antiferromagnetic", "net_spin_moment_μB_per_formula_unit": 0.0, "largest_atomic_spin_moment_μB": 6.94}, "structure": {"cell": {"a": 6.767}, "sites": [["Gd", "4a", 0, 0, 0], ["Pd", "4c", 0.25, 0.25, 0.25], ["Bi", "4b", 0.5, 0.5, 0.5]], "relaxed_in": "optB88-vdW", "starting_structure": "a calculated one from the Materials Project", "before_relaxation": {"space_group": "F-43m", "cell": {"a": 6.736}, "sites": [["Gd", "4a", 0, 0, 0], ["Pd", "4c", 0.25, 0.25, 0.25], ["Bi", "4b", 0.5, 0.5, 0.5]]}}, "notes_on_the_results": {"notes": ["Relaxed GdPdBi: space group F-43m, 3 atoms in the primitive cell, 25.82 Å³ per atom, 10.13 g/cm³", "Neighbours: Gd has 4 Pd at 2.93 Å and 6 Bi at 3.38 Å. Pd has 4 Gd at 2.93 Å and 4 Bi at 2.93 Å. Bi has 4 Pd at 2.93 Å and 6 Gd at 3.38 Å.", "Formation energy: −0.953 eV per atom, from hcp Gd (space group P6_3/mmc, antiferromagnetic in optB88-vdW, unlike the real metal), fcc Pd (space group Fm-3m, ferromagnetic in optB88-vdW, unlike the real metal) and rhombohedral Bi (space group R-3m).", "Magnetism: undecided, since the lowest states are too close to rank with confidence. One has a net moment of 7.0 μB per formula unit, and the results here are for another, which is antiferromagnetic, with no net moment. Spins are opposed in half of the Gd–Gd pairs at 4.78 Å and in all at 6.77 Å. The spins form alternating (111) layers, 3.9 Å apart. The moments within atomic spheres, whose radii are about 0.4 of each atom's shortest bond and so grow with it, are Gd ±6.94 μB.", "This is the lowest state found from four collinear starts. On the structure relaxed from parallel spins, rougher runs with fewer k-points give the states these energies in meV per Gd, by the share of Gd–Gd pairs that are opposed: this order (half at 4.78 Å and all at 6.77 Å), −3.2; 2/3 at 4.78 Å and 1/3 at 6.77 Å, −1.2; parallel, 0; 2/3 at 4.78 Å and none at 6.77 Å, +0.4. With the full k-points, and relaxed only where that promised a gain, this state lies 3.8 meV per Gd below parallel spins. This order promised next to none, so its structure is the one to which the parallel start relaxed.", "Band gap (optB88-vdW): none, or under 0.05 eV, as the valence and conduction bands touch or nearly do. The density of states at the Fermi level, averaged over about 0.1 eV, is 0.04 per eV per atom."]}, "run_times": {"this_calculation": ["VASP, optB88-vdW single point, 8 runs (spin-polarised): from 24 s (3 atoms, 4×4×4 k-mesh, light settings) to 5.0 min (6 atoms, 864 k-points) on 16 vCPUs, summing to 15 min.", "The learned potential PET-OMat, finite-difference Hessian to precondition DFT's relaxation, 2 runs (3 atoms): 7 s each on 4 vCPUs (AMD EPYC).", "VASP, optB88-vdW relaxation, 3 runs (3 atoms, spin-polarised, 3 steps): from 77 s (6×6×6 k-mesh) to 5.2 min (12×12×12 k-mesh) on 16 vCPUs, summing to 11 min.", "VASP, optB88-vdW single point with band energies (6 atoms, 864 k-points, bands at 383 k-points, spin-polarised): 15 min on 16 vCPUs (Intel Xeon).", "Together these used 11 vCPU-hours."]}}